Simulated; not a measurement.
{"formula": "FeS", "space_group": "P4/nmm", "property": "magnetic ordering temperature, exchange couplings and magnons", "method": {"name": "r²SCAN linear response, with a classical Monte Carlo", "program": "The DFT code and UppASD 6.0.2", "known_error": "On insulators it came within a fifth of the measured ordering temperature for 10 of 16 in our first test, but within a quarter for only 3 of 11 in a second, where it gave 0.5 to 5 times the measured one."}, "notes": ["The spins are turned slightly, with all the electrons free to relax, and the energy is mapped on E = −Σ J e·e over pairs of unit vectors, so a positive J favours parallel spins.", "The response is on a k-mesh of 245 points, with 92 empty bands and a smearing of 0.05 eV.", "The Curie–Weiss temperature is much rougher than an ordering temperature, and can have the wrong sign where couplings compete.", "With the same couplings, quantum spins S would have mean-field and Curie–Weiss temperatures (S + 1)/S times as large as these classical ones.", "For Cr, Mn, Fe and Ni, r²SCAN's couplings are about 1.1 to 1.7 times too strong (judging by Alaei et al., arXiv:2504.15764). Classical spins order too low, which partly hides that in the temperature.", "The remaining notes are on the crystal's structure and ground state.", "In square sheets of Fe in tetrahedra, r²SCAN gives moments that are too large, and often a gap. Real crystals with such sheets are mostly metals, with smaller moments or, as in FeSe and LiFeAs, no magnetic order.", "r²SCAN+rVV10 can choose the wrong magnetic order, or give one to a crystal that really has none."], "caution": "Some of these results are doubtful; see the notes after them.", "values": {"neel_temperature_K": null}, "structure": {"origin_choice": 2, "cell": {"a": 3.824, "c": 5.024}, "sites": [["Fe", "2a", 0.75, 0.25, 0], ["S", "2c", 0.25, 0.25, 0.2506]], "relaxed_in": "r²SCAN+rVV10", "starting_structure": "a measured one from the Crystallography Open Database"}, "measured": ["Measurements find no magnetic order, at 10 K, by neutron diffraction, on a powder (quoted by Vivanco and Rodriguez, arXiv:1603.02334, 2016)."], "ground_state": {"method": "r²SCAN+rVV10", "program": "dft", "energy_above_hull_meV_per_atom": 0, "magnetic_order": "antiferromagnetic"}, "notes_on_the_results": {"notes": ["None of the figures below is given as a value, since r²SCAN gives its sheets of Fe a gap and moments that are probably false, and with those it orders FeTe at ten times its measured temperature.", "In this calculation it is an insulator. Its spins are Fe 3.26 μB, with what they induce around them.", "The chief couplings in meV, each with the first atom's number of such neighbours and how their spins lie: Fe–Fe −102.2 (2 at 2.70 Å, opposed), +2.5 (2 at 2.70 Å, parallel), −43.6 (4 at 3.82 Å, opposed), +1.8 (2 at 5.41 Å, parallel), −1.4 (2 at 5.41 Å, parallel), −3.2 (4 at 6.05 Å, opposed), +2.8 (4 at 6.05 Å, parallel), −0.30 (4 at 7.38 Å, opposed), −0.17 (4 at 7.38 Å, opposed).", "All of one atom's couplings add up to: Fe +414 meV. In such a sum each counts as positive where it favours this order. The model fades them out between 7 and 14 Å, and each sum is of the faded ones, though the chief couplings are given whole. Pairs that the crystal's symmetry relates have different couplings in this order, which no Heisenberg model would give. The order also strains the cell, so the pairs' lengths differ from those listed by up to 0.10 Å. The couplings are therefore averaged for all but the magnons, and then add up to: Fe +181 meV. In the model, parallel spins lie 278 meV per spin above this order, with the structure held.", "This order isn't quite stable in the model, but cooling it in UppASD finds nothing that is lower by a thousandth of its energy.", "In a classical Monte Carlo (UppASD) it orders at 345 K, against 699 K in mean field. Couplings that oppose this order cancel 36% of those that favour it. The Monte Carlo's figure is sensitive to errors in that share. The Curie–Weiss temperature is −1450 K.", "Magnons, by UppASD's linear spin-wave theory without anisotropy: their band is 264 meV wide, and long waves travel at 110 km/s in the fastest direction and 19 in the slowest.", "The remaining notes are on the crystal's structure and ground state.", "Its volume ends 8% larger than in the measured structure from which it began, which is beyond the usual error.", "Only estimates put some other structures of this formula higher, so one may still be lower. They rest partly on stored DFT results in the DFT code's r²SCAN, shifted by a fit to the scale of the DFT code's r²SCAN+rVV10, and partly on a structure that a learned potential relaxed, and DFT didn't.", "In its magnetic order, a distortion strains the crystal by up to 2.0%, which is averaged out in the structure that is given."]}, "run_times": {"this_property": ["r²SCAN single point (8 atoms, 5×5×5 k-mesh, spin-polarised, light settings): 7 s on 4 vCPUs (AMD EPYC).", "r²SCAN single point with exchange couplings (8 atoms, 245 k-points, spin-polarised): 5.7 min on 16 vCPUs (Intel Xeon).", "UppASD, classical Heisenberg Monte Carlo temperature scan with the model's ground state and spin waves (4 spins and 608 couplings per cell, supercells of some thousands of spins): 28 s on 16 vCPUs (Intel Xeon).", "Together these used 99 vCPU-minutes."]}}